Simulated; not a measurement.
{"formula": "Na2Pb2Ge2O7", "space_group": "P-3", "property": "refractive index and optical absorption", "method": {"name": "r²SCAN by independent particles, moved to HSE06's gap, without excitons, local fields, phonons or spin–orbit coupling", "program": "dft", "known_error": "In our tests on 54 crystals with direct gaps over 1.2 eV, it missed the refractive index measured below the gap by 3% on average, while Abbe numbers were about a quarter too high, and absorption near the edge was often only half the measured."}, "notes": ["If p, d or f levels of Pb form a band edge, spin–orbit coupling mixes them, which can shrink the spread between polarisations.", "The onsets share the error of HSE06's gap. In our tests on 31 oxides and halides of Zn, Cd, Ga, In, Ge, Sn or Sb, HSE06's gap was nearly always narrower than the measured one, by 0.55 eV on average.", "Coordinates of k are in the reciprocal axes of the conventional cell.", "The remaining notes are on the crystal's structure and ground state.", "The gap in r²SCAN is typically 20 to 30% too narrow, by our tests."], "caution": "Some of these results are doubtful; see the notes after them.", "values": {"refractive_index_at_long_wavelengths": 1.94, "electronic_permittivity": 3.78, "refractive_index_at_589_nm": 2.01, "refractive_index_at_589_nm_by_polarisation": {"across c": 2.03, "along c": 1.95}, "birefringence_at_long_wavelengths": 0.064, "birefringence_at_589_nm": 0.081, "abbe_number": 21, "onset_of_direct_absorption_at_1_per_μm_eV": 4.15, "onset_above_band_gap_eV": 0.45, "onset_of_direct_absorption_at_10_per_μm_eV": 4.5, "direct_absorption_at_589_nm_per_μm": 0, "efficiency_of_an_ideal_solar_cell_0.5_μm_thick_by_direct_absorption_percent": 0.0}, "structure": {"cell": {"a": 5.542, "c": 7.459}, "sites": [["Na", "2d", "1/3", "2/3", 0.4461], ["Pb", "2d", "1/3", "2/3", 0.8807], ["Ge", "2c", 0, 0, 0.2418], ["O", "1a", 0, 0, 0], ["O", "6g", 0.0539, 0.3269, 0.6945]], "relaxed_in": "r²SCAN", "starting_structure": "a calculated one, made by putting other elements into a structure from the Materials Project or the Crystallography Open Database and relaxing it with the learned potential PET-OMat"}, "ground_state": {"method": "r²SCAN", "program": "dft", "energy_above_hull_meV_per_atom": 0, "magnetic_order": "none"}, "notes_on_the_results": {"notes": ["Every transition is moved up by 0.66 eV, which makes the least direct gap 4.15 eV, as in HSE06. The band gap in HSE06 is 3.70 eV, and without phonons nothing is absorbed between the two.", "The transition across r²SCAN's least direct gap, at a point near k = (0.64, −0.31, 0.16), is allowed: its Kane energy 2|p|²/m is 2.27 eV, as a mean over polarisations (3.4 across c and 0.00 along c). That is summed over the 2 transitions within about 0.03 eV of the lowest.", "Some polarisation reaches 1 per μm at 4.15 eV, and at 4.66 eV all of them do, a spread of 0.51 eV. By axis, it is first reached at 4.15 eV across c and 4.66 eV along c.", "Up to 11 eV, the mean ε₂, smoothed by 0.1 eV, has peaks of 4.3 at 5.6 eV and 4.4 at 6.8 eV.", "Spin–orbit coupling, which is left out, narrows the least direct gap by 0.08 eV, and may move the onsets by as much."]}, "run_times": {"this_property": ["HSE06 single point with band energies (13 atoms, 24 k-points, bands at 4 k-points): 16 s on 16 vCPUs (AMD EPYC).", "r²SCAN single point with independent-particle optics (13 atoms, 81 k-points, 100 bands, k·p interpolation between the k-points): 58 s on 4 vCPUs (Intel Xeon).", "r²SCAN single point with independent-particle optics (13 atoms, 81 k-points, 1 k-point for the optics, 22 empty bands): 25 s on 4 vCPUs (Intel Xeon).", "Together these used 9.8 vCPU-minutes."]}}